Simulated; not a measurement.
{"formula": "MgVO3", "space_group": "Cmcm", "property": "electric field gradients and quadrupole couplings", "method": {"name": "r²SCAN+U (U = 1 eV on V)", "program": "dft", "known_error": "In our tests on 74 crystals, none a known magnet or with a U, 83 quadrupole couplings lay typically 10% from the measured ones, but small ones can be far off, and in four salts with nearly degenerate d orbitals Fe's Mössbauer splittings were mostly 1.6 to 3 times too large."}, "notes": ["The gradients are for atoms at rest. Vzz is the tensor's principal value of largest size. A coupling is the size of eQVzz/h, for the isotope's tabulated quadrupole moment Q (Stone, IAEA, INDC(NDS)-0833, 2021). A site's number counts its element's sites in the structure's order.", "The gradients are those of the magnetic state, whose order, uneven filling of the orbitals or slight distortion can give a site a gradient or an asymmetry that the structure's symmetry forbids. Where it makes a site's atoms differ, the largest is given. An NQR line leaves out the hyperfine field of that order, which would split it.", "The remaining notes are on the crystal's structure and ground state.", "r²SCAN+U can choose the wrong magnetic order, or give one to a crystal that really has none.", "A U can give moments to a compound with one d electron that really has none, as it does the metal SrVO₃, and VO₂, whose ions really pair."], "caution": "Some of these results are doubtful; see the notes after them.", "structure": {"cell": {"a": 5.258, "b": 10.104, "c": 5.229}, "sites": [["Mg", "4c", 0, 0.0743, 0.25], ["V", "4c", 0, 0.4294, 0.25], ["O", "4c", 0, 0.2663, 0.25], ["O", "8e", 0.2623, 0, 0]], "relaxed_in": "r²SCAN+U (U = 1 eV on V)", "starting_structure": "a measured one from the Crystallography Open Database"}, "values": {"sites": {"Mg": {"Vzz_1e21_V_per_m2": -0.187, "asymmetry": 0.09, "isotope": "25Mg", "quadrupole_coupling_size_MHz": 0.902, "highest_NQR_line_MHz": 0.27}, "V": {"Vzz_1e21_V_per_m2": 7.82, "asymmetry": 0.06, "Vzz_axis": "along b (towards a neighbouring O)", "isotope": "51V", "quadrupole_coupling_size_MHz": 9.83, "highest_NQR_line_MHz": 2.11}, "O1": {"Vzz_1e21_V_per_m2": 0.88, "asymmetry": 0.34, "isotope": "17O", "quadrupole_coupling_size_MHz": 0.547, "highest_NQR_line_MHz": 0.161}, "O2": {"Vzz_1e21_V_per_m2": -1.95, "asymmetry": 0.99, "isotope": "17O", "quadrupole_coupling_size_MHz": 1.21, "highest_NQR_line_MHz": 0.32}}}, "ground_state": {"method": "r²SCAN+U", "program": "dft", "energy_above_hull_meV_per_atom": 0, "magnetic_order": "antiferromagnetic", "kind_of_order_is_decided_in_this_method": false}, "notes_on_the_results": {"notes": ["By Löwdin's projections, V's d orbitals hold 3.26 electrons, and dxy + dx²−y² − (dxz + dyz)/2 − dz² is +0.44, with z along the axis of Vzz. These counts move charge from anions to cations, so they compare only between sites with like neighbours, and to about 0.03 electron. A positive imbalance makes Vzz more positive, but uneven p orbitals, which aren't counted, often outweigh it.", "Where the asymmetry is near 1, Vzz's sign and axis say little.", "The remaining notes are on the crystal's structure and ground state.", "The crystal's relaxation began in space group Cmc2_1 with 10 atoms in the primitive cell, and ended within 0.03 Å of the higher symmetry of space group Cmcm.", "The magnetic order is undecided, since the lowest states are too close to rank with confidence.", "The gap depends on the order: in r²SCAN+U and on the same k-points, another state, with a net moment of 1.0 μB per formula unit, has a gap that is 0.14 eV narrower.", "The electrons with a U may settle in several states, and this is the lowest that a search found in this cell."]}, "run_times": {"this_property": ["r²SCAN+U single point with electric field gradients (20 atoms, 144 k-points, spin-polarised): 26 s on 16 vCPUs (AMD EPYC).", "r²SCAN+U single point (20 atoms, 144 k-points, spin-polarised): 42 s on 16 vCPUs (AMD EPYC).", "Together these used 18 vCPU-minutes."]}}